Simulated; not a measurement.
{"formula": "Sr2Sn3Ge", "space_group": "Imm2", "property": "Bader charges", "method": {"name": "r²SCAN, with Bader's analysis of the density", "program": "our DFT code", "known_error": "In our tests on over 100 crystals, our DFT code's and VASP's mean charges of an element differed by 0.01 e in the median, and by about 0.3 e at most, in perchlorates, where our DFT code's match a calculation with all the electrons."}, "notes": ["Sites are numbered by element in the order of the structure's list, and are given only where an element's atoms differ by 0.05 e or more.", "A Bader charge is not an oxidation state: in a salt it's usually smaller, and in an alloy it also counts how the atoms share the space.", "Our own script averages the atoms' charges, and gives any maximum of the density on a bond between two like atoms of a non-metal or metalloid to those atoms.", "Electrons between the atoms, as in an electride, count as an atom's unless the density has a maximum there.", "The values leave out spin–orbit coupling."], "values": {"mean_charges_e": {"Sr": 1.4, "Sn": -0.65, "Ge": -0.84}, "charges_of_unlike_sites_e": {"Sn1": -0.55, "Sn2": -0.75, "Sn3": -0.66}, "mean_basin_volumes_Å3": {"Sr": 21.8, "Sn": 37.8, "Ge": 32.7}}, "structure": {"cell": {"a": 4.422, "b": 9.331, "c": 9.198}, "sites": [["Sr", "4d", 0, 0.2478, 0], ["Sn", "2a", 0, 0, 0.3198], ["Sn", "2a", 0, 0, 0.6496], ["Sn", "2b", 0, 0.5, 0.3429], ["Ge", "2b", 0, 0.5, 0.6478]], "relaxed_in": "r²SCAN", "starting_structure": "a calculated one from the Alexandria database"}, "ground_state": {"method": "r²SCAN", "program": "our DFT code", "energy_above_hull_meV_per_atom": 119, "magnetic_order": "none"}, "notes_on_the_results": {"notes": ["The remaining notes are on the crystal's structure and ground state.", "The crystal's relaxation began in space group Cm with 6 atoms in the primitive cell, and ended within 0.03 Å of the higher symmetry of space group Imm2."]}, "run_times": {"this_property": ["Our DFT code, r²SCAN single point with Bader charges (6 atoms, 540 k-points): 75 s on 4 vCPUs (Intel Xeon)."]}}